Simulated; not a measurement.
{"subject": "Diffusion of P along the coincidence interface of Cu(111) with C-terminated 3C-SiC(-1-1-1)", "series": ["Solutes and the host's own atoms diffusing along the coincidence interface of Cu(111) with C-terminated 3C-SiC(-1-1-1), in which the moving element changes", "Diffusion of P along interfaces of Cu (fcc), in which the liner or cap changes"], "method": "Plane-wave PAW r²SCAN, at a cutoff of 450 eV, with no spin–orbit coupling, zero-point energy, tunnelling or entropy. The periodic cell has 163 sites and one defect, 9.1 Å from its images. Its size is fixed, as are the atoms at its second interface, 14.4 Å away through the Cu and 10.3 Å on the other side. The perfect crystal's cell has 108 sites, and meshes that are about as dense. A learned potential proposed the defect's forms and the hops between them, some of several atoms at once, from 4.5 Å into the Cu, where heights are negative, to 1.0 Å beyond the interface. The guest wasn't tried on the sites of the SiC or inside that, where it may lie lower. An optimiser of ours then relaxed on r²SCAN's forces the forms that might be lowest, and the forms and saddles of the lowest routes, aiming at 0.03 eV/Å, on 6 k-points and with a Gaussian smearing of 0.25 eV. Those runs had no spin. It passed by those of the host's hops that the potential, corrected by the case's DFT results, put about 0.3 eV or more under their route's top. For some lesser hop it found only a path that stays under the route's top, and no saddle. Hops in which atoms pass from site to site in a ring round the cell were left out. Each relaxed hop was traced from end to end, in steps that move no atom by more than about 1 Å, so a short one may have no points but its ends and its top. No frequencies were calculated. Each energy is a single point on 34 k-points, with a search for lower electronic states, extrapolated from a smearing of 0.15 eV. There the program solves a few k-points and interpolates to the rest, and the search's trials take a coarser mesh. The other methods are such single points on r²SCAN's deciding structures, on 34 k-points, scaled to their own volume of Cu: PBEsol (390 eV, lengths × 0.9964) and RPBE (390 eV, lengths × 1.0269). Lengths, charges and moments are r²SCAN's. A route is a chain of hops that carries P on without end, at least partly along the named direction, and its migration barrier is its highest point over that defect's lowest form. A guest and its vacancy or extra atom travel together, within about half the cell's width, so routes on which they part are left out. Each activation energy counts from the lowest state in its own cell, so where the interface binds the mover it can have a higher one than the crystal and still carry more. An activation energy adds the cost of forming that defect from the lowest state of P in the same cell, with the host's atoms taken from or given to the perfect crystal.", "known_errors": "In random cases without a gap, a second search, twice as hard and on another potential, changed the easiest direction's value by 0.03 eV on average (2% of the mean value), and by over 0.1 eV in 4 of 32, and the other direction's by 0.02 eV on average (1% of the mean value), and by over 0.1 eV in 3 of 32. In tests, mostly of metals' grain boundaries, a new search in a cell of about twice the area changed the easiest direction's value by 0.15 eV on average (8% of the mean value), and by over 0.1 eV in 7 of 12, and the other direction's by 0.13 eV on average (6% of the mean value), and by over 0.1 eV in 3 of 11. One ordered boundary or interface at 0 K isn't a real one, which is more disordered and has many routes.", "lab_check": "This sort missed its lab check, of activation energies along wires' interfaces. Differences between liners or caps were off by 0.39 eV, or 128% of their measured size. Real liners and caps are often amorphous, and ours are crystals.", "clean_interface": {"method": "r²SCAN", "surface_cells_of_wire_and_partner": [13, 9], "angle_between_their_shortest_lattice_vectors_deg": 13.9, "wire_strain_percent": 0, "partner_principal_strains_percent": [-1.4, -1.4], "wire_thickness_A": 14.4, "partner_thickness_A": 10.3, "wire_atoms_in_a_full_layer": 13, "wire_atoms_added_at_the_interface": 0, "wires_outer_layers": [{"atoms": 13, "spacing_from_the_partners_first_layer_A": 1.86}], "pairs_across_the_interface": {"Cu-C": {"shortest_A": 1.98, "within_2.5_A": {"pairs_per_nm2": 26.4, "mean_A": 2.25}}, "Cu-Si": {"shortest_A": 2.51, "within_2.92_A": {"pairs_per_nm2": 16.7, "mean_A": 2.69}}}, "work_of_separation_J_m2": 3.07, "work_of_parting_one_layer_within_the_wire_J_m2": 3.39, "found_by": "learned potentials' searches over translations and the number of the wire's atoms, with the lowest forms relaxed in r²SCAN. The orientation and termination were chosen, and the interface was kept sharp."}, "in_the_perfect_crystal": [{"defect": "P on a site", "searched": {"PET-MAD": {"starts": 5, "forms": 1}, "r²SCAN": {"forms": 1}}, "forms": [{"form": "A", "P": {"neighbours_A": {"Cu": [2.53, 2.53, 2.53, 2.53, 2.53, 2.53, 2.53, 2.53, 2.53, 2.53, 2.53, 2.53]}, "next_atom_beyond_those_A": 3.6, "Voronoi_volume_A3": 11.4, "from_the_nearest_Cu_site_A": 0.0, "Bader_charge_e": -0.57}, "over_the_lowest_form_eV": {"r²SCAN": 0.0}}], "lowest_form_over_the_lowest_state_of_P_here_eV": {"r²SCAN": 0.0, "PBEsol": 0.0, "RPBE": 0.0}}, {"defect": "P in place of Cu, with one Cu vacancy", "searched": {"PET-MAD": {"starts": 20, "forms": 5, "paths": 9}, "r²SCAN": {"forms": 1, "paths": 2}}, "forms": [{"form": "A", "P": {"neighbours_A": {"Cu": [2.48, 2.48, 2.48, 2.48, 2.5, 2.53, 2.53, 2.53, 2.53, 2.53, 2.54]}, "next_atom_beyond_those_A": 3.59, "Voronoi_volume_A3": 12.0, "from_the_nearest_Cu_site_A": 0.01, "Bader_charge_e": -0.57}, "emptiest_Cu_site_before_it_was_emptied": {"neighbours_A": {"Cu": [2.53, 2.53, 2.53, 2.53, 2.53, 2.53, 2.53, 2.53, 2.53, 2.53, 2.53, 2.53]}, "next_atom_beyond_those_A": 3.58, "Voronoi_volume_A3": 11.4}, "nearest_atom_to_that_site_now_A": 2.47, "P_to_that_A": 2.52, "over_the_lowest_form_eV": {"r²SCAN": 0.0}}], "lowest_form_over_the_lowest_state_of_P_here_eV": {"r²SCAN": 0.89, "PBEsol": 1.01, "RPBE": 0.78}, "main_hops": [{"hop": 1, "between_forms": ["A", "A"], "atoms_that_move_A": [["P", 2.52]], "P_at_the_top": {"neighbours_A": {"Cu": [2.25, 2.25, 2.26, 2.26]}, "next_atom_beyond_those_A": 2.73, "Voronoi_volume_A3": 14.1, "Bader_charge_e": -0.41}, "top_over_its_two_ends_eV": {"r²SCAN": [0.6, 0.6]}, "top_over_the_lowest_form_eV": {"r²SCAN": 0.6}}, {"hop": 2, "between_forms": ["A", "A"], "atoms_that_move_A": [["Cu", 2.42]], "Cu_at_the_top": {"neighbours_A": {"P": [2.25], "Cu": [2.34, 2.36, 2.37, 2.68, 2.68, 2.79, 2.79]}, "next_atom_beyond_those_A": 3.22, "Voronoi_volume_A3": 14.4, "Bader_charge_e": 0.15}, "top_over_its_two_ends_eV": {"r²SCAN": [0.62, 0.62]}, "top_over_the_lowest_form_eV": {"r²SCAN": 0.62}}], "lowest_route_in_any_direction": {"hops_in_a_repeat": 4, "repeat_A": 2.53, "highest_hop": 2, "migration_barrier_eV": {"r²SCAN": 0.62, "PBEsol": 0.63, "RPBE": 0.51}}}, {"defect": "P as an interstitial, or on a site beside an interstitial Cu atom", "searched": {"PET-MAD": {"starts": 59, "forms": 5, "paths": 168}, "r²SCAN": {"forms": 1, "paths": 1, "further_tops_looked_at": 1}}, "forms": [{"form": "A", "P": {"neighbours_A": {"Cu": [2.06, 2.15, 2.15, 2.15, 2.16, 2.39]}, "next_atom_beyond_those_A": 2.72, "Voronoi_volume_A3": 9.7, "from_the_nearest_Cu_site_A": 1.21, "Bader_charge_e": -0.44}, "host_atoms_well_off_their_sites": 1, "over_the_lowest_form_eV": {"r²SCAN": 0.0}}], "lowest_form_over_the_lowest_state_of_P_here_eV": {"r²SCAN": 2.29, "PBEsol": 2.41, "RPBE": 1.87}, "main_hops": [{"hop": 1, "between_forms": ["A", "A"], "atoms_that_move_A": [["P", 1.71], ["Cu", 1.21]], "P_at_the_top": {"neighbours_A": {"Cu": [2.02, 2.02, 2.27, 2.27, 2.28, 2.28]}, "next_atom_beyond_those_A": 2.79, "Voronoi_volume_A3": 9.8, "Bader_charge_e": -0.4}, "top_over_its_two_ends_eV": {"r²SCAN": [0.63, 0.63]}, "top_over_the_lowest_form_eV": {"r²SCAN": 0.63}}], "lowest_route_in_any_direction": {"hops_in_a_repeat": 2, "repeat_A": 2.53, "highest_hop": 1, "migration_barrier_eV": {"r²SCAN": 0.63, "PBEsol": 0.64, "RPBE": 0.55}}}], "at_the_interface": [{"defect": "P on a site", "searched": {"PET-MAD": {"starts": 26, "forms": 10}, "r²SCAN": {"forms": 1}}, "forms": [{"form": "A", "P": {"height_A": -0.86, "neighbours_A": {"C": [1.86]}, "next_atom_beyond_those_A": 2.51, "Voronoi_volume_A3": 11.2, "from_the_nearest_Cu_site_A": 0.14, "Bader_charge_e": -0.0}, "over_the_lowest_form_eV": {"r²SCAN": 0.0}}], "lowest_form_over_the_lowest_state_of_P_here_eV": {"r²SCAN": 0.0, "PBEsol": 0.0, "RPBE": 0.0}}, {"defect": "P in place of Cu, with one Cu vacancy", "searched": {"PET-MAD": {"starts": 240, "forms": 218, "paths": 285}, "r²SCAN": {"forms": 25, "paths": 12, "further_tops_looked_at": 8}}, "forms": [{"form": "A", "P": {"height_A": -0.87, "neighbours_A": {"C": [1.86]}, "next_atom_beyond_those_A": 2.51, "Voronoi_volume_A3": 11.2, "from_the_nearest_Cu_site_A": 0.13, "Bader_charge_e": -0.0}, "emptiest_Cu_site_before_it_was_emptied": {"height_A": -0.91, "neighbours_A": {"C": [2.29, 2.49, 2.94], "Cu": [2.43, 2.47, 2.47, 2.52, 2.55, 2.56, 2.57, 2.57, 2.61], "Si": [2.51]}, "next_atom_beyond_those_A": 3.51, "Voronoi_volume_A3": 11.3}, "nearest_atom_to_that_site_now_A": 2.29, "P_to_that_A": 4.33, "over_the_lowest_form_eV": {"r²SCAN": 0.0}}, {"form": "B", "P": {"height_A": -0.87, "neighbours_A": {"C": [1.86]}, "next_atom_beyond_those_A": 2.47, "Voronoi_volume_A3": 11.2, "from_the_nearest_Cu_site_A": 0.13, "Bader_charge_e": -0.0}, "emptiest_Cu_site_before_it_was_emptied": {"height_A": -0.87, "neighbours_A": {"C": [2.27, 2.46, 2.89], "Cu": [2.42, 2.49, 2.49, 2.54, 2.56, 2.57, 2.58, 2.6, 2.61], "Si": [2.71]}, "next_atom_beyond_those_A": 3.08, "Voronoi_volume_A3": 11.4}, "nearest_atom_to_that_site_now_A": 2.28, "P_to_that_A": 4.35, "over_the_lowest_form_eV": {"r²SCAN": 0.02}}, {"form": "C", "P": {"height_A": -0.91, "neighbours_A": {"C": [1.86]}, "next_atom_beyond_those_A": 2.34, "Voronoi_volume_A3": 11.5, "from_the_nearest_Cu_site_A": 0.42, "Bader_charge_e": 0.01}, "emptiest_Cu_site_before_it_was_emptied": {"height_A": -0.91, "neighbours_A": {"C": [2.29, 2.49, 2.94], "Cu": [2.43, 2.47, 2.47, 2.52, 2.55, 2.56, 2.57, 2.57, 2.61], "Si": [2.51]}, "next_atom_beyond_those_A": 3.51, "Voronoi_volume_A3": 11.3}, "nearest_atom_to_that_site_now_A": 1.99, "P_to_that_A": 2.53, "over_the_lowest_form_eV": {"r²SCAN": 0.08}}, {"form": "D", "P": {"height_A": -2.93, "neighbours_A": {"Cu": [2.42, 2.42, 2.44, 2.47, 2.5, 2.51, 2.54, 2.57, 2.59, 2.6, 2.6]}, "next_atom_beyond_those_A": 3.54, "Voronoi_volume_A3": 12.1, "from_the_nearest_Cu_site_A": 0.1, "Bader_charge_e": -0.58}, "emptiest_Cu_site_before_it_was_emptied": {"height_A": -2.98, "neighbours_A": {"Cu": [2.5, 2.51, 2.52, 2.53, 2.53, 2.53, 2.53, 2.54, 2.54, 2.56, 2.57, 2.58]}, "next_atom_beyond_those_A": 3.45, "Voronoi_volume_A3": 11.5}, "nearest_atom_to_that_site_now_A": 2.43, "P_to_that_A": 2.47, "over_the_lowest_form_eV": {"r²SCAN": 1.02}}, {"form": "E", "P": {"height_A": -3.0, "neighbours_A": {"Cu": [2.41, 2.45, 2.47, 2.48, 2.51, 2.52, 2.54, 2.57, 2.57, 2.61, 2.65]}, "next_atom_beyond_those_A": 3.46, "Voronoi_volume_A3": 12.2, "from_the_nearest_Cu_site_A": 0.08, "Bader_charge_e": -0.56}, "emptiest_Cu_site_before_it_was_emptied": {"height_A": -3.01, "neighbours_A": {"Cu": [2.49, 2.5, 2.51, 2.51, 2.52, 2.52, 2.52, 2.53, 2.54, 2.54, 2.55, 2.56]}, "next_atom_beyond_those_A": 3.54, "Voronoi_volume_A3": 11.4}, "nearest_atom_to_that_site_now_A": 2.43, "P_to_that_A": 2.44, "over_the_lowest_form_eV": {"r²SCAN": 1.26}}], "lowest_form_over_the_lowest_state_of_P_here_eV": {"r²SCAN": 0.59, "PBEsol": 0.71, "RPBE": 0.49}, "main_hops": [{"hop": 1, "between_forms": ["E", "one that isn't listed"], "atoms_that_move_A": [["Cu", 2.64]], "Cu_at_the_top": {"height_A": -1.93, "neighbours_A": {"P": [2.25], "Cu": [2.39, 2.4, 2.43, 2.63, 2.76, 2.82, 2.85]}, "next_atom_beyond_those_A": 3.01, "Voronoi_volume_A3": 14.5, "Bader_charge_e": 0.2}, "top_over_the_lowest_form_eV": {"r²SCAN": 1.55}}, {"hop": 2, "between_forms": ["one that isn't listed", "one that isn't listed"], "atoms_that_move_A": [["Cu", 2.45]], "Cu_at_the_top": {"height_A": -1.74, "neighbours_A": {"P": [2.27], "Cu": [2.36, 2.4, 2.42, 2.45, 2.53]}, "next_atom_beyond_those_A": 2.87, "Voronoi_volume_A3": 13.8, "Bader_charge_e": 0.18}, "top_over_the_lowest_form_eV": {"r²SCAN": 1.56}}, {"hop": 3, "between_forms": ["one that isn't listed", "one that isn't listed"], "atoms_that_move_A": [["Cu", 3.33], ["Cu", 2.91], ["P", 2.83], ["Cu", 0.82], ["Cu", 0.81]], "P_at_the_top": {"height_A": -1.33, "neighbours_A": {"Cu": [2.18, 2.27, 2.28, 2.29, 2.34, 2.44], "C": [2.5]}, "next_atom_beyond_those_A": 2.88, "Voronoi_volume_A3": 12.1, "Bader_charge_e": -0.3}, "top": "A saddle that converged only to 0.09 eV/Å.", "top_over_the_lowest_form_eV": {"r²SCAN": 1.57}}, {"hop": 4, "between_forms": ["D", "E"], "atoms_that_move_A": [["P", 2.4]], "P_at_the_top": {"height_A": -2.9, "neighbours_A": {"Cu": [2.22, 2.26, 2.29, 2.31, 2.52, 2.55, 2.76]}, "next_atom_beyond_those_A": 2.95, "Voronoi_volume_A3": 13.8, "Bader_charge_e": -0.46}, "top_over_its_two_ends_eV": {"r²SCAN": [0.59, 0.36]}, "top_over_the_lowest_form_eV": {"r²SCAN": 1.62}}], "lowest_route_along_[-101]": {"highest_hop": 4, "migration_barrier_eV": {"r²SCAN": 1.62, "PBEsol": 1.64, "RPBE": 1.44}}, "lowest_route_along_[1-21]": {"highest_hop": 4, "migration_barrier_eV": {"r²SCAN": 1.62, "PBEsol": 1.64, "RPBE": 1.44}}}, {"defect": "P as an interstitial, or on a site beside an interstitial Cu atom", "searched": {"PET-MAD": {"starts": 229, "forms": 82, "paths": 778}, "r²SCAN": {"forms": 15, "paths": 5, "further_tops_looked_at": 26}}, "forms": [{"form": "A", "P": {"height_A": -0.63, "neighbours_A": {"C": [1.77], "Cu": [2.11, 2.12, 2.12, 2.39]}, "next_atom_beyond_those_A": 2.78, "Voronoi_volume_A3": 10.1, "from_the_nearest_Cu_site_A": 1.44, "Bader_charge_e": 0.37}, "over_the_lowest_form_eV": {"r²SCAN": 0.0}}, {"form": "B", "P": {"height_A": -0.63, "neighbours_A": {"C": [1.77], "Cu": [2.06, 2.13, 2.23]}, "next_atom_beyond_those_A": 2.4, "Voronoi_volume_A3": 10.1, "from_the_nearest_Cu_site_A": 1.03, "Bader_charge_e": 0.35}, "Cu_atom_farthest_off_a_site": {"height_A": -1.56, "neighbours_A": {"P": [2.06], "Cu": [2.25, 2.25, 2.25, 2.26, 2.43, 2.56, 2.65, 2.74]}, "next_atom_beyond_those_A": 3.12, "Voronoi_volume_A3": 10.5, "from_the_nearest_Cu_site_A": 1.09}, "P_to_that_A": 2.06, "host_atoms_well_off_their_sites": 1, "over_the_lowest_form_eV": {"r²SCAN": 0.05}}, {"form": "C", "P": {"height_A": -3.62, "neighbours_A": {"Cu": [2.08, 2.17, 2.19, 2.19, 2.2, 2.49, 2.58, 2.61, 2.71, 2.73]}, "next_atom_beyond_those_A": 3.4, "Voronoi_volume_A3": 9.8, "from_the_nearest_Cu_site_A": 1.01, "Bader_charge_e": -0.47}, "Cu_atom_farthest_off_a_site": {"height_A": -2.22, "neighbours_A": {"P": [2.08], "Cu": [2.27, 2.28, 2.28, 2.31, 2.43, 2.55, 2.57, 2.7]}, "next_atom_beyond_those_A": 2.86, "Voronoi_volume_A3": 10.4, "from_the_nearest_Cu_site_A": 1.08}, "P_to_that_A": 2.08, "host_atoms_well_off_their_sites": 1, "over_the_lowest_form_eV": {"r²SCAN": 0.08}}, {"form": "D", "P": {"height_A": -0.62, "neighbours_A": {"C": [1.77], "Cu": [2.06, 2.13, 2.2]}, "next_atom_beyond_those_A": 2.5, "Voronoi_volume_A3": 10.1, "from_the_nearest_Cu_site_A": 0.78, "Bader_charge_e": 0.35}, "Cu_atom_farthest_off_a_site": {"height_A": -1.59, "neighbours_A": {"P": [2.06], "Cu": [2.22, 2.24, 2.26, 2.27, 2.41, 2.54, 2.64]}, "next_atom_beyond_those_A": 2.82, "Voronoi_volume_A3": 10.4, "from_the_nearest_Cu_site_A": 1.31}, "P_to_that_A": 2.06, "host_atoms_well_off_their_sites": 1, "over_the_lowest_form_eV": {"r²SCAN": 0.08}}, {"form": "E", "P": {"height_A": -3.6, "neighbours_A": {"Cu": [2.08, 2.15, 2.17, 2.19, 2.2, 2.39, 2.49, 2.63]}, "next_atom_beyond_those_A": 2.74, "Voronoi_volume_A3": 9.6, "from_the_nearest_Cu_site_A": 1.12, "Bader_charge_e": -0.46}, "host_atoms_well_off_their_sites": 2, "over_the_lowest_form_eV": {"r²SCAN": 0.45}}], "lowest_form_over_the_lowest_state_of_P_here_eV": {"r²SCAN": 2.56, "PBEsol": 2.7, "RPBE": 1.97}, "main_hops": [{"hop": 1, "between_forms": ["C", "E"], "atoms_that_move_A": [["P", 2.74], ["Cu", 1.1], ["Cu", 1.09], ["Cu", 0.81]], "P_at_the_top": {"height_A": -4.0, "neighbours_A": {"Cu": [2.08, 2.11, 2.12, 2.19, 2.19, 2.28, 2.49]}, "next_atom_beyond_those_A": 2.88, "Voronoi_volume_A3": 9.5, "Bader_charge_e": -0.43}, "top_over_its_two_ends_eV": {"r²SCAN": [0.64, 0.27]}, "top_over_the_lowest_form_eV": {"r²SCAN": 0.72}}], "lowest_route_along_[-101]": {"hops_in_a_repeat": 6, "repeat_A": {"[-101]": 2.53, "[1-21]": 8.76}, "highest_hop": 1, "migration_barrier_eV": {"r²SCAN": 0.72, "PBEsol": 0.69, "RPBE": 0.55}}, "lowest_route_along_[1-21]": {"hops_in_a_repeat": 6, "repeat_A": {"[-101]": 2.53, "[1-21]": 8.76}, "highest_hop": 1, "migration_barrier_eV": {"r²SCAN": 0.72, "PBEsol": 0.69, "RPBE": 0.55}}}], "result": {"in the perfect crystal": {"carried_in_r²SCAN_by": "P in place of Cu, with one Cu vacancy", "activation_energy_eV": {"r²SCAN": 1.5, "PBEsol": 1.64, "RPBE": 1.29}}, "along [-101]": {"carried_in_r²SCAN_by": "P in place of Cu, with one Cu vacancy", "activation_energy_eV": {"r²SCAN": 2.21, "PBEsol": 2.36, "RPBE": 1.93}}, "along [1-21]": {"carried_in_r²SCAN_by": "P in place of Cu, with one Cu vacancy", "activation_energy_eV": {"r²SCAN": 2.21, "PBEsol": 2.36, "RPBE": 1.93}}, "segregation_energy_eV_negative_if_bound": {"r²SCAN": -0.86, "PBEsol": -0.81, "RPBE": -0.76}, "easiest_top_over_the_lowest_state_in_the_perfect_crystal_eV": {"r²SCAN": 1.34, "PBEsol": 1.54, "RPBE": 1.17}, "easiest_direction_less_the_perfect_crystal_eV": {"r²SCAN": 0.7, "PBEsol": 0.72, "RPBE": 0.64}, "agreement": "The methods agree on the sign. In r²SCAN, PBEsol and RPBE the activation energy is higher along the interface. They span 0.08 eV, or 11% of the largest.", "with_the_segregation_energy_counted": {"about": "That difference plus the segregation energy is the change in the activation energy of the flux of P, while it's dilute and in equilibrium with the perfect crystal. A strongly bound one soon fills its sites, and then gains less.", "easiest_direction_less_the_perfect_crystal_eV": {"r²SCAN": -0.16, "PBEsol": -0.09, "RPBE": -0.12}, "agreement": "The methods agree on the sign. In r²SCAN, PBEsol and RPBE that flux has a lower activation energy along the interface. They span 0.07 eV, or 44% of the largest."}, "log10_rates": {"about": "The common logarithm of (kT/h) exp(−E/kT), per second, with that activation energy as E. The prefactor is assumed, and entropies and correlation are left out, so it may be off by a few powers of ten.", "at_100_C": {"easiest direction": {"r²SCAN": -17.0, "PBEsol": -19.0, "RPBE": -13.2, "spread": 5.8}, "perfect crystal": {"r²SCAN": -7.4, "PBEsol": -9.3, "RPBE": -4.5, "spread": 4.8}}, "at_400_C": {"easiest direction": {"r²SCAN": -3.4, "PBEsol": -4.5, "RPBE": -1.3, "spread": 3.2}, "perfect crystal": {"r²SCAN": 1.9, "PBEsol": 0.9, "RPBE": 3.5, "spread": 2.6}}}}, "structures": {"of": "P in place of Cu, with one Cu vacancy, at the interface, relaxed in r²SCAN", "cell_A": [[8.8487, 2.1895, 0.0], [-6.3205, 6.5684, 0.0], [0.0, 0.0, 24.6943]], "interface_at_z_A": 12.35, "symbols": "C C C C C C C C C Si Si Si Si Si Si Si Si Si Cu Cu Cu Cu Cu Cu Cu Cu Cu Cu Cu Cu Cu C C C C C C C C C Si Si Si Si Si Si Si Si Si C C C C C C C C C Si Si Si Si Si Si Si Si Si C C C C C C C C C Si Si Si Si Si Si Si Si Si Cu Cu Cu Cu Cu Cu Cu Cu Cu Cu Cu Cu Cu Cu Cu Cu Cu Cu Cu Cu Cu Cu Cu Cu Cu Cu Cu Cu Cu Cu Cu Cu Cu Cu Cu Cu Cu Cu Cu Cu Cu Cu Cu Cu Cu Cu Cu Cu Cu Cu Cu Cu Cu Cu Cu Cu Cu Cu Cu Cu Cu Cu Cu Cu Cu Cu Cu Cu Cu Cu Cu Cu Cu Cu Cu Cu P", "lowest_form_A": [[4.63, 6.55, 20.83], [0.0, 0.0, 20.83], [1.68, 5.85, 20.83], [-2.1, 2.19, 20.83], [5.89, 1.47, 20.83], [-1.26, 5.11, 20.84], [3.79, 3.65, 20.83], [-3.38, 7.29, 20.83], [0.86, 2.93, 20.83], [-2.52, 3.89, 21.5], [-4.64, 6.06, 21.48], [3.36, 5.35, 21.5], [-0.4, 1.71, 21.48], [1.25, 7.56, 21.48], [0.43, 4.63, 21.5], [5.48, 3.18, 21.5], [-1.69, 6.81, 21.5], [2.54, 2.43, 21.5], [5.08, 4.35, 23.7], [3.79, 6.54, 23.66], [0.0, 0.0, 23.53], [-1.2, 2.2, 23.7], [-2.51, 4.33, 23.79], [-3.81, 6.51, 23.7], [1.3, 2.2, 23.66], [0.04, 4.42, 23.79], [-1.32, 6.58, 23.79], [3.76, 2.18, 23.7], [2.54, 4.41, 23.7], [1.23, 6.62, 23.7], [6.3, 2.21, 23.66], [-0.42, 8.01, 13.28], [3.79, 3.64, 13.24], [2.95, 0.75, 13.29], [1.69, 5.82, 13.24], [0.84, 2.9, 13.27], [-0.0, -0.0, 13.33], [-1.3, 5.13, 13.2], [6.73, 4.38, 13.28], [-4.22, 4.39, 13.3], [1.25, 7.5, 13.89], [5.48, 3.15, 13.87], [-1.7, 6.81, 13.89], [3.37, 5.35, 13.87], [2.51, 2.44, 13.88], [-4.61, 6.09, 13.91], [0.39, 4.61, 13.77], [-0.43, 1.73, 13.9], [-2.53, 3.91, 13.88], [5.47, 3.16, 15.78], [3.37, 5.35, 15.78], [2.53, 2.44, 15.79], [1.27, 7.54, 15.79], [0.41, 4.62, 15.74], [-0.43, 1.7, 15.8], [-1.69, 6.81, 15.79], [-2.53, 3.9, 15.78], [-4.64, 6.09, 15.8], [7.16, 2.67, 16.41], [5.06, 4.86, 16.41], [4.21, 1.95, 16.41], [2.95, 7.05, 16.41], [2.09, 4.14, 16.39], [1.26, 1.22, 16.42], [-0.0, 6.31, 16.4], [-0.84, 3.42, 16.4], [-2.95, 5.6, 16.42], [5.06, 4.86, 18.3], [2.95, 7.05, 18.31], [2.1, 4.14, 18.3], [7.16, 2.67, 18.31], [-0.0, 6.33, 18.3], [-0.84, 3.41, 18.3], [4.21, 1.95, 18.31], [-2.95, 5.59, 18.31], [1.26, 1.22, 18.31], [-2.1, 2.19, 18.93], [4.63, 6.56, 18.94], [3.79, 3.65, 18.93], [-0.0, 0.0, 18.93], [1.68, 5.84, 18.93], [0.85, 2.92, 18.93], [5.89, 1.46, 18.93], [-1.26, 5.11, 18.94], [-3.37, 7.3, 18.94], [6.34, 3.66, 1.1], [5.05, 5.83, 1.12], [-5.06, 5.83, 1.06], [0.03, 1.45, 1.06], [-1.24, 3.65, 1.13], [-2.53, 5.83, 1.13], [2.55, 1.45, 1.1], [1.29, 3.64, 1.12], [0.01, 5.85, 1.13], [5.07, 1.48, 1.12], [3.8, 3.65, 1.12], [2.52, 5.84, 1.1], [1.27, 8.05, 1.06], [7.61, 2.92, 3.14], [-2.51, 2.92, 3.17], [-3.78, 5.11, 3.17], [1.29, 0.73, 3.14], [0.03, 2.91, 3.17], [-1.24, 5.11, 3.18], [-2.5, 7.3, 3.17], [2.56, 2.91, 3.18], [1.28, 5.11, 3.17], [0.03, 7.31, 3.16], [5.08, 2.93, 3.18], [3.8, 5.11, 3.18], [2.54, 7.3, 3.14], [-2.5, 4.38, 5.23], [-3.76, 6.57, 5.23], [1.3, 2.18, 5.24], [0.03, 4.37, 5.23], [-1.22, 6.57, 5.23], [3.83, 2.19, 5.24], [2.56, 4.38, 5.24], [1.3, 6.57, 5.23], [6.36, 2.2, 5.23], [5.09, 4.38, 5.24], [3.81, 6.58, 5.23], [0.03, 0.0, 5.21], [-1.23, 2.19, 5.23], [-1.24, 3.65, 7.29], [-2.47, 5.85, 7.29], [2.58, 1.46, 7.32], [1.3, 3.64, 7.3], [0.05, 5.82, 7.3], [5.11, 1.47, 7.29], [3.83, 3.65, 7.3], [2.57, 5.84, 7.31], [1.32, 8.04, 7.29], [6.36, 3.66, 7.31], [5.08, 5.85, 7.29], [-5.01, 5.85, 7.3], [0.04, 1.45, 7.3], [0.0, 2.94, 9.33], [-1.19, 5.1, 9.38], [-2.42, 7.32, 9.39], [2.57, 2.92, 9.38], [1.31, 5.05, 9.38], [0.07, 7.25, 9.33], [5.1, 2.93, 9.37], [3.83, 5.11, 9.38], [2.6, 7.29, 9.36], [7.61, 2.92, 9.36], [-2.52, 2.95, 9.37], [-3.7, 5.14, 9.34], [1.32, 0.76, 9.38], [1.16, 2.32, 11.37], [-1.11, 6.47, 11.47], [3.82, 2.22, 11.49], [2.58, 4.39, 11.49], [1.43, 6.5, 11.35], [6.36, 2.06, 11.38], [5.11, 4.38, 11.49], [3.97, 6.64, 11.38], [-1.31, 2.14, 11.38], [-2.36, 4.42, 11.44], [-3.72, 6.69, 11.39], [0.03, 0.02, 11.47]], "top_of_the_easiest_route_A": [[4.63, 6.55, 20.83], [0.0, 0.0, 20.83], [1.68, 5.85, 20.83], [-2.1, 2.19, 20.83], [5.89, 1.47, 20.83], [-1.26, 5.11, 20.84], [3.79, 3.65, 20.83], [-3.38, 7.29, 20.83], [0.86, 2.93, 20.83], [-2.52, 3.89, 21.5], [-4.64, 6.06, 21.48], [3.36, 5.35, 21.5], [-0.4, 1.71, 21.48], [1.25, 7.56, 21.48], [0.43, 4.63, 21.5], [5.48, 3.18, 21.5], [-1.69, 6.81, 21.5], [2.54, 2.43, 21.5], [5.08, 4.35, 23.7], [3.79, 6.54, 23.66], [0.0, 0.0, 23.53], [-1.2, 2.2, 23.7], [-2.51, 4.33, 23.79], [-3.81, 6.51, 23.7], [1.3, 2.2, 23.66], [0.04, 4.42, 23.79], [-1.32, 6.58, 23.79], [3.76, 2.18, 23.7], [2.54, 4.41, 23.7], [1.23, 6.62, 23.7], [6.3, 2.21, 23.66], [-0.43, 8.03, 13.27], [3.79, 3.67, 13.21], [2.95, 0.76, 13.28], [1.68, 5.85, 13.28], [0.82, 2.95, 13.25], [-0.01, 0.01, 13.32], [-1.26, 5.12, 13.24], [6.72, 4.4, 13.27], [-4.21, 4.41, 13.33], [1.26, 7.55, 13.87], [5.47, 3.16, 13.88], [-1.7, 6.82, 13.88], [3.36, 5.37, 13.86], [2.51, 2.46, 13.85], [-4.64, 6.11, 13.88], [0.42, 4.65, 13.89], [-0.43, 1.72, 13.88], [-2.53, 3.91, 13.9], [5.47, 3.18, 15.78], [3.37, 5.36, 15.78], [2.52, 2.45, 15.77], [1.26, 7.55, 15.79], [0.42, 4.64, 15.79], [-0.43, 1.72, 15.79], [-1.69, 6.82, 15.79], [-2.52, 3.91, 15.8], [-4.64, 6.1, 15.79], [7.16, 2.69, 16.4], [5.05, 4.88, 16.41], [4.2, 1.96, 16.4], [2.95, 7.07, 16.4], [2.1, 4.15, 16.41], [1.26, 1.23, 16.4], [-0.0, 6.34, 16.42], [-0.84, 3.42, 16.42], [-2.95, 5.61, 16.42], [5.06, 4.87, 18.31], [2.95, 7.06, 18.3], [2.11, 4.15, 18.31], [7.16, 2.68, 18.3], [-0.0, 6.34, 18.31], [-0.84, 3.42, 18.31], [4.21, 1.95, 18.3], [-2.95, 5.6, 18.31], [1.26, 1.23, 18.3], [-2.1, 2.2, 18.93], [4.63, 6.57, 18.93], [3.79, 3.66, 18.93], [-0.0, 0.01, 18.92], [1.68, 5.85, 18.93], [0.85, 2.93, 18.94], [5.89, 1.47, 18.93], [-1.26, 5.12, 18.94], [-3.38, 7.3, 18.93], [6.34, 3.65, 1.1], [5.05, 5.82, 1.12], [-5.06, 5.81, 1.06], [0.03, 1.44, 1.05], [-1.24, 3.63, 1.12], [-2.52, 5.82, 1.13], [2.55, 1.44, 1.09], [1.29, 3.62, 1.11], [0.01, 5.84, 1.12], [5.07, 1.47, 1.12], [3.81, 3.64, 1.11], [2.53, 5.82, 1.1], [1.28, 8.03, 1.06], [7.62, 2.9, 3.14], [-2.51, 2.9, 3.18], [-3.78, 5.08, 3.17], [1.29, 0.69, 3.13], [0.03, 2.88, 3.15], [-1.24, 5.08, 3.18], [-2.5, 7.28, 3.17], [2.56, 2.89, 3.17], [1.29, 5.08, 3.17], [0.03, 7.28, 3.16], [5.09, 2.91, 3.18], [3.81, 5.08, 3.18], [2.55, 7.27, 3.14], [-2.5, 4.34, 5.25], [-3.75, 6.52, 5.22], [1.31, 2.13, 5.2], [0.03, 4.33, 5.22], [-1.22, 6.54, 5.22], [3.84, 2.15, 5.23], [2.57, 4.33, 5.24], [1.31, 6.52, 5.22], [6.37, 2.16, 5.22], [5.1, 4.35, 5.26], [3.83, 6.52, 5.24], [0.05, -0.05, 5.22], [-1.22, 2.15, 5.22], [-1.23, 3.59, 7.3], [-2.46, 5.8, 7.29], [2.6, 1.39, 7.28], [1.31, 3.56, 7.26], [0.05, 5.78, 7.26], [5.14, 1.42, 7.3], [3.86, 3.58, 7.31], [2.57, 5.79, 7.29], [1.33, 7.99, 7.26], [6.38, 3.61, 7.31], [5.08, 5.78, 7.36], [-5.01, 5.79, 7.31], [0.06, 1.39, 7.27], [0.06, 2.82, 9.34], [-1.14, 5.05, 9.35], [-2.36, 7.26, 9.36], [2.64, 2.8, 9.32], [1.32, 4.94, 9.31], [0.19, 7.22, 9.33], [5.16, 2.87, 9.39], [7.67, 2.86, 9.33], [-2.49, 2.89, 9.4], [-3.65, 5.14, 9.36], [1.35, 0.68, 9.33], [1.36, 2.19, 11.38], [0.21, 4.28, 11.45], [-1.0, 6.47, 11.44], [3.96, 2.13, 11.5], [2.9, 4.32, 11.26], [1.6, 6.4, 11.32], [6.48, 2.02, 11.38], [5.3, 4.29, 11.55], [4.15, 6.56, 11.43], [0.14, -0.05, 11.33], [-1.17, 2.1, 11.4], [-2.27, 4.4, 11.44], [-3.62, 6.64, 11.38], [3.3, 6.02, 9.45]]}, "run_times": ["search for forms and paths on the learned potential PET-MAD, 32 runs (107 to 164 atoms): 2 to 2,527 s each on 8 vCPUs (AMD EPYC, Intel Xeon).", "search for forms and paths on the learned potential PET-MAD, 2 runs (162 to 164 atoms): 4,321 to 6,756 s each on 16 vCPUs (AMD EPYC, Intel Xeon).", "force constants on the learned potential PET-MAD, from which DFT's optimiser starts, 21 runs (162 to 164 atoms): 47 to 407 s each on 8 vCPUs (AMD EPYC, Intel Xeon).", "r²SCAN relaxations of forms, paths and saddles in the DFT code, 29 runs (162 to 164 atoms): 12 to 173 s each on one H100.", "r²SCAN single point, with a search for lower electronic states, in the DFT code, 17 runs (162 to 164 atoms): 41 to 54 s each on one H100.", "PBEsol stresses of the perfect crystal, for its lattice, in the DFT code (1 atoms): 4 s on 16 vCPUs (AMD EPYC).", "PBEsol single point, with a search for lower electronic states, in the DFT code, 8 runs (162 to 164 atoms): 24 to 36 s each on one H100.", "RPBE stresses of the perfect crystal, for its lattice, in the DFT code (1 atoms): 5 s on 16 vCPUs (AMD EPYC).", "RPBE single point, with a search for lower electronic states, in the DFT code, 8 runs (162 to 164 atoms): 25 to 33 s each on one H100.", "PBEsol single point, with a search for lower electronic states, in the DFT code (163 atoms): 26 s on one H200.", "RPBE single point, with a search for lower electronic states, in the DFT code (163 atoms): 27 s on one H200.", "r²SCAN relaxations of forms, paths and saddles in the DFT code, 8 runs (107 to 109 atoms): 58 to 1,344 s each on 8 vCPUs (AMD EPYC).", "r²SCAN single point, with a search for lower electronic states, in the DFT code, 4 runs (108 to 109 atoms): 359 to 371 s each on 16 vCPUs (AMD EPYC).", "PBEsol single point, with a search for lower electronic states, in the DFT code, 7 runs (107 to 109 atoms): 364 to 821 s each on 8 vCPUs (AMD EPYC, AMD EPYC 9755, Intel Xeon, Intel Xeon 6975P-C).", "RPBE single point, with a search for lower electronic states, in the DFT code, 7 runs (107 to 109 atoms): 389 to 702 s each on 8 vCPUs (AMD EPYC, AMD EPYC 9755).", "r²SCAN single point, with a search for lower electronic states, in the DFT code, 3 runs (107 atoms): 30 to 33 s each on one H200."]}